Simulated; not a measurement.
{"formula": "ZnMnGa4Se8", "space_group": "P-4", "property": "magnetic ordering temperature, exchange couplings and magnons", "method": {"name": "r²SCAN+rVV10 fit to collinear orders' energies, with a classical Monte Carlo", "program": "The DFT code and UppASD 6.0.2", "known_error": "On insulators in our tests, it came within a quarter of the measured ordering temperature for 8 of 17, and was mostly too high."}, "notes": ["The couplings are from the energies of collinear orders, with the relaxed crystal held. 10 runs were made, in cells of up to 28 atoms. The k-meshes have 16 to 27 points.", "The Curie–Weiss temperature is much rougher than an ordering temperature, and can have the wrong sign where couplings compete.", "A coupling's neighbours are the number of such pairs that an atom of its first site has, on average.", "With the same couplings, quantum spins S would have mean-field and Curie–Weiss temperatures (S + 1)/S times as large as these classical ones.", "For Cr, Mn, Fe and Ni, r²SCAN's couplings are about 1.2 to 2.2 times too strong (judging by Alaei et al., arXiv:2504.15764). Classical spins order too low, which partly hides that in the temperature.", "The remaining notes are on the crystal's structure and ground state.", "Without a U, the gap in r²SCAN+rVV10 of a compound with moments on an open d shell can be several times too narrow.", "r²SCAN+rVV10 can choose the wrong magnetic order, or give one to a crystal that really has none."], "caution": "Some of these results are doubtful; see the notes after them.", "structure": {"cell": {"a": 5.584, "c": 10.842}, "sites": [["Zn", "1a", 0, 0, 0], ["Mn", "1d", 0.5, 0.5, 0.5], ["Ga", "1b", 0, 0, 0.5], ["Ga", "1c", 0.5, 0.5, 0], ["Ga", "2g", 0, 0.5, 0.2478], ["Se", "4h", 0.2309, 0.2527, 0.6359], ["Se", "4h", 0.2423, 0.7345, 0.8678]], "relaxed_in": "r²SCAN+rVV10", "starting_structure": "a calculated one from the Materials Project"}, "values": {"neel_temperature_K": 17, "mean_field_temperature_K": 28, "curie_weiss_temperature_K": -37, "model_keeps_the_order": true, "magnon_bandwidth_meV": 3.4, "mean_spins_with_what_they_induce_μB": {"Mn": 5.0}, "chief_couplings": [{"pair": "Mn–Mn", "distance_Å": 5.58, "neighbours": 4, "spins": "half opposed", "J_meV": -0.62}, {"pair": "Mn–Mn", "distance_Å": 7.9, "neighbours": 4, "spins": "opposed", "J_meV": -1.69}, {"pair": "Mn–Mn", "distance_Å": 10.84, "neighbours": 2, "spins": "opposed", "J_meV": -0.2}]}, "ground_state": {"method": "r²SCAN+rVV10", "program": "dft", "energy_above_hull_meV_per_atom": 1, "magnetic_order": "antiferromagnetic"}, "notes_on_the_results": {"notes": ["They are fitted to E = −Σ J e·e over pairs of unit vectors, so a positive J favours parallel spins. There are 3 couplings, out to 10.8 Å, which take in those of longer bonds. The fit misses the energies by 0.01 meV per spin, where those energies span 8.4 meV per spin.", "All of one atom's couplings add up to: Mn +7.15 meV. In such a sum each counts as positive where it favours this order. In the model, parallel spins lie 8.4 meV per spin above this order, with the structure held.", "In the model this order is stable against every small turn, so no spiral, canting or other order lies lower.", "The order's stiffness depends on distant couplings, which stand in for all longer ones, so the Monte Carlo's figure is rough.", "The magnons are from linear spin-wave theory without anisotropy, and long waves travel at 2.8 km/s in the fastest direction and 1.2 in the slowest. But the long waves depend too much on distant couplings for that to be given as a value."]}, "run_times": {"this_property": ["r²SCAN+rVV10 single point, 10 runs (28 atoms, spin-polarised): from 14 s (16 k-points) to 30 s (3×3×3 k-mesh) on 16 vCPUs (AMD EPYC), summing to 3.4 min.", "UppASD, classical Heisenberg Monte Carlo temperature scan with the model's ground state and spin waves (2 spins and 10 couplings per cell, supercells of some thousands of spins): 17 s on 16 vCPUs (AMD EPYC).", "Together these used 58 vCPU-minutes."]}}